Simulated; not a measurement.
{"formula": "MnPd2Zn", "space_group": "I4/mmm", "property": "magnetocrystalline anisotropy and orbital moments", "method": {"name": "r²SCAN with spin–orbit coupling, in the projected form, by second variation, summed by tetrahedra", "program": "dft", "known_error": "On 20 ferromagnetic metals in our tests, given their measured structures and orders, it had the measured easy direction for 16 and the anisotropy constant within a factor of two for 10, but another order can reverse its sign. r²SCAN has no unique form for spins that can tilt. On 60 random magnets with small cells, in the DFT code but with smearing, older PAW data and coarser k-meshes, the spin–orbit part in its multicollinear form, which we trust less, differed from the projected form's by a median of 21%, and had the other sign for 6. In the projected form, second variation came within 10% of self-consistent runs for 56 of the 58 of those that had both."}, "notes": ["The remaining notes are on the crystal's structure and ground state.", "r²SCAN can give a metal moments that are too large, or that the real one lacks, and can choose the wrong order."], "caution": "The crystal's structure or ground state is in some doubt; see the notes after the results.", "values": {"anisotropy_constant_MJ_per_m3": -0.32, "anisotropy_energy_meV_per_magnetic_atom": -0.12, "easy_plane_at_right_angles_to": "c", "direction_is_clear_of_the_k_point_error": true, "orbital_moments_μB": {"spins along c": {"Mn": 0.014}, "spins along a": {"Mn": 0.014}}}, "structure": {"cell": {"a": 4.063, "c": 6.955}, "sites": [["Mn", "2a", 0, 0, 0], ["Pd", "4d", 0, 0.5, 0.25], ["Zn", "2b", 0, 0, 0.5]], "relaxed_in": "r²SCAN", "starting_structure": "a calculated one from the Materials Project"}, "ground_state": {"method": "r²SCAN", "program": "dft", "energy_above_hull_meV_per_atom": 4, "magnetic_order": "antiferromagnetic"}, "notes_on_the_results": {"notes": ["In the calculated order, spins are parallel out to 4.06 Å, and opposed in all of the Mn–Mn pairs at 4.51 Å and in none at 5.75 Å. The real crystal's pattern can be another.", "Spin–orbit coupling is added to the collinear state by second variation. In r²SCAN the spin moments within atomic spheres are Mn ±4.11 μB.", "The spins lie in the plane at right angles to c. Along c they cost 0.116 meV per magnetic atom more, so K = −0.325 MJ/m³, to within about 0.021 from the k-points and how they are summed.", "In meV per magnetic atom, the energy along a less that along c is made of −0.040 from spin–orbit coupling in second variation with smearing, −0.002 from removing the smearing and −0.074 from the dipolar fields between the atoms (without a sample's shape). Half the change in each element's spin–orbit energy is Mn −0.097, Pd +0.060, Zn +0.001. That splits what two elements cause together equally between them, and would add up to the first part if second order were exact.", "Orbital moments are means over a site's atoms, projected on orthogonalised (Löwdin) atomic orbitals, in second variation, and positive where parallel to the atom's spin.", "The dipolar part is summed over the spin density of the run without spin–orbit coupling. It leaves out each atom's field on itself, taking an atom to be all the points that lie nearest to it.", "In its projected form, r²SCAN sees the spin density only along the direction that is being tested, so a tilt of the spins away from that direction has no exchange field.", "The finest k-mesh has 3,456 points. The directions' energies are summed on it by tetrahedra, which have no smearing but converge more slowly with the k-mesh. The density, the spin and orbital moments and the elements' shares have a Gaussian smearing of 0.1 eV. The PAW data and the cutoff, of 528 eV, are the defaults of the DFT code.", "The anisotropy is for 0 K, and includes the dipolar energy. We haven't tested the orbital moments against measurements. The anisotropy belongs to the distorted crystal, and can be quite different in space group Fm-3m, with which the relaxation began.", "The remaining notes are on the crystal's structure and ground state.", "The crystal's relaxation began in space group Fm-3m with 4 atoms in the primitive cell, and didn't keep that symmetry.", "Against the structure on which the magnetic orders were first compared, the lowest one's relaxation strains the crystal by up to 12.5%."]}, "run_times": {"this_property": ["r²SCAN single point (8 atoms, 432 k-points, spin-polarised): 14 s on 4 vCPUs (Intel Xeon).", "NumPy and SciPy, dipolar sum over the spin density: 3 s on 4 vCPUs (Intel Xeon).", "r²SCAN single point with force-theorem magnetic anisotropy, continued from the converged state (8 atoms, 432 k-points, 3,456-point k-mesh for the non-self-consistent bands, spin-polarised): 2.1 min on 4 vCPUs (Intel Xeon).", "Together these used 9.7 vCPU-minutes."]}}